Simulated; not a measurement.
{"formula": "Ge", "space_group": "Fd-3m", "property": "point defect", "of": {"defect": "In on Ge's site"}, "method": {"name": "r²SCAN supercell at one k-point, searched from several starting structures in PBEsol, corrected for its size, and set against HSE06's band edges, with the energies of the states that are stable or nearly so from a larger supercell of 128 atoms", "program": "VASP 6.6.1, with our DFT code for the band edges and the permittivity, and pydefect 0.10.1 for the correction", "known_error": "Twenty-four acceptors' levels were 0.26 eV from measured ones on average, and mostly too deep; formation energies were 0.5 eV off for Schottky and Frenkel pairs, nearly all in halides, and a like calculation of neutral oxygen vacancies was 0.8 eV off; those tests had no larger supercell, with which 21 acceptors' error fell from 0.22 to 0.16 eV. This method failed a later check on impurities in Ge, which was that check's only host with a gap under 1 eV. It missed 7 of 21 measured levels, and we allowed at most a fifth. With each missed one put at a band edge, it was off by 24% of the gap on average, and a guess of mid-gap by 23%. That leaves out 9 more, which it hadn't settled or hadn't been run for."}, "caution": "Some of these results are doubtful; see the notes after them.", "values": {"host_band_gap_eV": 0.77, "stable_charges": [0, -1], "transition_levels": [{"charges": "0/-1", "above_valence_band_eV": 0.06, "below_conduction_band_eV": 0.71, "kind": "probably a shallow acceptor"}], "formation_energy_with_fermi_level_at_valence_band_top_eV": {"0": 0.8, "-1": 0.86}, "formation_energy_with_fermi_level_in_mid_gap_eV": 0.48, "growth_for_these_energies": {"favours_the_defect": "most", "chemical_potentials_from_elements_at_0_K_eV": {"In": 0.0, "Ge": 0.0}, "in_equilibrium_with": ["elemental In"]}, "unpaired_electrons": {"0": 1, "-1": 0}}, "measured": ["Measured on Ge (Fd-3m): defect level above the valence band 0.0116 eV (for In, shallow acceptor).", "Measured on Ge (Fd-3m): defect level above the valence band 0.01 eV (for In, acceptor).", "Measured on Ge (Fd-3m): defect level above the valence band 12 meV (for In, substitutional acceptor, 0/-).", "Measured on Ge (Fd-3m): defect level above the valence band 0.0112 eV (for In, acceptor, ionization energy).", "Measured on Ge (diamond, Fd-3m): defect level above the valence band 0.0112 eV (for In, acceptor, substitutional)."], "structure": {"origin_choice": 2, "cell": {"a": 5.673}, "sites": [["Ge", "8a", 0.125, 0.125, 0.125]], "relaxed_in": "r²SCAN", "starting_structure": "a measured one from the Crystallography Open Database"}, "ground_state": {"method": "r²SCAN", "program": "our DFT code", "energy_above_hull_meV_per_atom": 0, "magnetic_order": "none"}, "notes_on_the_results": {"notes": ["Charges from +1 to −1 were calculated, in a supercell of 54 atoms whose images lie 12.0 Å apart. There, at one mean-value k-point, away from Γ, VASP relaxed six defect structures with PBEsol, and then, with r²SCAN, the best at each charge that the defect held. A relaxation stops, often at its first step in the second functional, once it is predicted to gain under 4 meV more in the first or 8 meV in the second, and that gain is counted. One that runs out of steps may have up to 50 meV left. The size correction (after Kumagai and Oba) uses a static permittivity of 17.5. Across a direct gap of only 0.37 eV that permittivity may be too large, and so the correction too small.", "Aligned by the mean electrostatic potential, HSE06's valence-band top lies 0.12 eV below r²SCAN's, and its conduction-band bottom 0.24 eV above r²SCAN's, whose gap is 0.41 eV with the supercell's settings. Unless it is said below, a deep level stays put while those edges move, so its depth changes by that edge's shift.", "With r²SCAN, VASP also relaxed the states that are stable or nearly so in a larger supercell, of 128 atoms whose images lie 16.0 Å apart, and corrected them likewise. That changed their energies by −0.04 eV at 0 and −0.07 eV at −1. The results include those changes, while the structures and any other state's energy are the first cell's. Counting from the valence-band top, the first cell alone gave (0/−1) at 0.09 eV.", "At a charge of 0 the hole has a wide orbital made of the band's own states, so that hole's energy is counted from the valence-band top, and moves with it from r²SCAN to HSE06.", "At a charge of −1, it has 4 Ge at 2.54 Å, where Ge had 4 Ge at 2.46 Å. At a charge of 0, with one unpaired electron and 35% of the atoms' spin on five Ge and one In, it has 4 Ge at 2.53 to 2.56 Å, where Ge had 4 Ge at 2.46 Å.", "These energies put the crystal 1 meV per atom above its competing phases of other formulas, which is within the functional's error, so it is taken as level with them, which narrows the chemical potentials' range or fixes them.", "The level (0/−1) is probably shallow, since nearly all of its depth is the correction for the cell's size. Only the nearest neighbours are listed, so longer bonds may be left out.", "The remaining notes are on the crystal's structure and ground state.", "In r²SCAN, a gap as narrow as this crystal's is often half the real one, or less."]}, "run_times": {"this_property": ["Our DFT code, r²SCAN single point (2 atoms, 6×6×6 k-mesh): 4 s on 4 vCPUs (Intel Xeon).", "Our DFT code, HSE06 single point with band energies (2 atoms, 7×7×7 k-mesh, bands at 3 k-points): 10 s on 16 vCPUs (AMD EPYC).", "Our DFT code, r²SCAN single point with band energies (2 atoms, 7×7×7 k-mesh, bands at 4 k-points): 5 s on 4 vCPUs (Intel Xeon).", "Our DFT code, r²SCAN DFPT Γ-point phonons, permittivity and Born charges with their ground state (2 atoms, 9×9×9 k-mesh, 9×9×9 k-mesh for the density and further k-points of its own for the field's response): 20 s on 4 vCPUs (Intel Xeon).", "pydefect, finite-size charge corrections, 7 runs: 2 to 3 s each on 4 vCPUs (AMD EPYC), summing to 17 s.", "Its runs, timed or not, include those on the perfect crystal, and any on an element, but not those behind its hull of competing phases."]}}